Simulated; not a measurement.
{"formula": "CaC2O2N2", "space_group": "R3c", "property": "phonon spectrum", "method": {"name": "harmonic phonons by finite displacements in r²SCAN", "program": "The DFT code for the forces and phonopy 4.13 for the interpolation, with our own scripts for the force constants and sums", "known_error": "In our tests of r²SCAN on insulators without moments, the highest optical frequency at Γ, without any longitudinal shift, was typically 1.3% from the measured one (91 crystals) and the entropy at 298 K 1.2% (62), with nine in ten within about 6 and 4%, but one soft polar mode was 30% too low."}, "notes": ["The force constants are from frozen waves at 4 distinct wavevectors, on a superlattice that is at least 15 Å across.", "The LO–TO splitting is from Born charges and ε∞ found by perturbation theory with r²SCAN.", "The optical frequencies at Γ are without the shift of the longitudinal modes.", "The sums over the modes are given whether or not the crystal survives to each temperature, and leave out anharmonicity and thermal expansion.", "An instability between the calculated wavevectors could be missed, as could a weak one to a uniform strain.", "The Debye temperature is that of a Debye spectrum with the same mean frequency, and can lie far from the usual one, which rests on the sound waves.", "Wavevectors q are in the reciprocal axes of the conventional cell.", "The remaining notes are on the crystal's structure and ground state.", "The gap in r²SCAN is typically 20 to 30% too narrow, by our tests."], "caution": "Some of these results are doubtful; see the notes after them.", "structure": {"cell": {"a": 11.503, "c": 12.074}, "sites": [["Ca", "18b", 0.0063, 0.3585, 0], ["C", "18b", 0.122, 0.0158, 0.1428], ["C", "18b", 0.1307, 0.0441, 0.883], ["O", "18b", 0.1261, 0.4242, 0.8152], ["O", "18b", 0.1663, 0.4086, 0.5448], ["N", "18b", 0.0165, 0.1263, 0.6417], ["N", "18b", 0.0461, 0.1353, 0.3842]], "relaxed_in": "r²SCAN", "starting_structure": "a calculated one from the Materials Project"}, "values": {"has_imaginary_modes": false, "highest_frequency_cm-1": 1613, "optical_frequencies_at_gamma_cm-1": [49, 49, 78, 78, 87, 101, 116, 118, 140, 140, 149, 149, 156, 156, 158, 158, 162, 162, 172, 172, 179, 185, 202, 202, 206, 206, 217, 222, 227, 229, 229, 236, 236, 243, 243, 249, 254, 254, 255, 263, 263, 271, 288, 289, 289, 297, 297, 318, 322, 322, 335, 452, 452, 453, 453, 481, 481, 490, 490, 617, 617, 618, 618, 629, 629, 631, 631, 718, 719, 726, 726, 743, 746, 757, 759, 791, 791, 806, 806, 809, 809, 824, 824, 826, 845, 850, 860, 1004, 1007, 1018, 1020, 1153, 1153, 1153, 1153, 1155, 1155, 1156, 1156, 1259, 1261, 1264, 1266, 1416, 1416, 1437, 1437, 1444, 1444, 1471, 1471, 1489, 1489, 1512, 1512, 1519, 1519, 1522, 1522, 1545, 1566, 1581, 1590], "highest_longitudinal_frequency_at_gamma_cm-1": 1613, "frequencies_at_zone_boundary_cm-1": {"q = (0, 1/2, 1)": [34, 47, 55, 62, 70, 88, 88, 95, 107, 113, 117, 124, 130, 131, 141, 144, 151, 158, 166, 168, 171, 173, 175, 182, 189, 190, 196, 201, 204, 208, 222, 226, 228, 233, 239, 242, 246, 249, 252, 260, 264, 267, 268, 274, 276, 279, 283, 293, 296, 310, 320, 322, 335, 345, 451, 454, 456, 458, 483, 484, 484, 488, 617, 618, 618, 619, 629, 629, 629, 631, 718, 719, 726, 728, 745, 746, 756, 757, 791, 791, 806, 806, 809, 809, 824, 824, 826, 847, 852, 860, 1005, 1005, 1018, 1019, 1151, 1152, 1153, 1154, 1155, 1155, 1157, 1161, 1259, 1261, 1264, 1266, 1419, 1419, 1437, 1438, 1449, 1452, 1461, 1481, 1484, 1488, 1506, 1507, 1512, 1522, 1526, 1554, 1556, 1573, 1599, 1602], "q = (1/2, 0, 1/2)": [51, 51, 65, 65, 79, 79, 91, 91, 103, 103, 115, 115, 131, 131, 145, 145, 155, 155, 162, 162, 171, 171, 183, 183, 191, 191, 200, 200, 213, 213, 224, 224, 227, 227, 236, 236, 245, 245, 254, 254, 265, 265, 271, 271, 275, 275, 298, 298, 313, 313, 316, 316, 335, 335, 452, 452, 456, 456, 483, 483, 486, 486, 618, 618, 618, 618, 629, 629, 630, 630, 719, 719, 727, 727, 745, 745, 757, 757, 796, 796, 796, 796, 819, 819, 820, 820, 836, 836, 857, 857, 1005, 1005, 1019, 1019, 1152, 1152, 1154, 1154, 1155, 1155, 1159, 1159, 1259, 1259, 1265, 1265, 1423, 1423, 1433, 1433, 1452, 1452, 1470, 1470, 1492, 1492, 1499, 1499, 1518, 1518, 1556, 1556, 1565, 1565, 1587, 1587], "q = (0, 0, 3/2)": [55, 55, 55, 55, 83, 83, 105, 105, 105, 105, 113, 113, 142, 142, 142, 142, 156, 156, 170, 170, 170, 170, 173, 173, 191, 191, 191, 191, 200, 200, 223, 223, 223, 223, 249, 249, 249, 249, 256, 256, 267, 267, 267, 267, 275, 275, 288, 288, 309, 309, 309, 309, 350, 350, 454, 454, 454, 454, 485, 485, 485, 485, 618, 618, 618, 618, 630, 630, 630, 630, 718, 718, 728, 728, 745, 745, 757, 757, 796, 796, 796, 796, 819, 819, 819, 819, 834, 834, 858, 858, 1005, 1005, 1019, 1019, 1151, 1151, 1151, 1151, 1158, 1158, 1158, 1158, 1259, 1259, 1266, 1266, 1421, 1421, 1421, 1421, 1461, 1461, 1461, 1461, 1489, 1489, 1489, 1489, 1553, 1553, 1555, 1555, 1555, 1555, 1587, 1587]}, "dispersion_cm-1": {"(ζ, 0, 0)": {"ζ = 0": [0, 0, 0, 49, 53, 78, 80, 87, 101, 116, 118, 140, 141, 149, 150, 156, 156, 158, "…", 1545, 1566, 1581, 1590, 1613], "ζ = 3/4*": [27, 32, 62, 65, 71, 88, 89, 101, 103, 111, 113, 125, 131, 137, 139, "…", 1553, 1562, 1575, 1588, 1599], "ζ = 3/2": [34, 47, 55, 62, 70, 88, 88, 95, 107, 113, 117, 124, 130, 131, 141, "…", 1554, 1556, 1573, 1599, 1602]}, "(ζ, ζ, 0)": {"ζ = 0": [0, 0, 0, 49, 53, 78, 80, 87, 101, 116, 118, 140, 141, 149, 150, 156, 156, 158, "…", 1545, 1566, 1581, 1590, 1613], "ζ = 1/3*": [24, 51, 52, 67, 74, 80, 92, 102, 104, 108, 117, 123, 130, 137, 140, "…", 1553, 1561, 1577, 1593, 1606], "ζ = 1/2": [34, 47, 55, 62, 70, 88, 88, 95, 107, 113, 117, 124, 130, 131, 141, "…", 1554, 1556, 1573, 1599, 1602]}, "(0, 0, ζ)": {"ζ = 0": [0, 0, 0, 49, 49, 78, 78, 87, 101, 116, 140, 140, 149, 149, 154, 156, 156, 159, 162, 162, 172, 172, 173, 179, "…", 1522, 1522, 1545, 1566, 1581, 1590], "ζ = 3/4*": [31, 31, 39, 39, 70, 94, 98, 98, 103, 104, 115, 115, 144, 144, 148, 149, 149, 153, 168, 168, 174, 181, 181, "…", 1555, 1556, 1565, 1565, 1572, 1599], "ζ = 3/2": [55, 55, 55, 55, 83, 83, 105, 105, 105, 105, 113, 113, 142, 142, 142, 142, 156, 156, 170, 170, 170, 170, 173, 173, 191, 191, 191, 191, 200, 200, 223, 223, 223, 223, 249, 249, 249, 249, 256, 256, 267, 267, 267, 267, 275, 275, "…", 1461, 1461, 1461, 1461, 1489, 1489, 1489, 1489, 1553, 1553, 1555, 1555, 1555, 1555, 1587, 1587]}}, "density_of_states": {"bin_width_cm-1": 100, "percent_of_modes": [6, 15, 17, 5, 6, 0, 6, 8, 7, 0, 3, 6, 3, 0, 9, 7, 0]}, "mean_frequency_cm-1": 662, "mean_frequency_by_element_cm-1": {"Ca": 189, "C": 992, "O": 502, "N": 728}, "debye_temperature_of_the_mean_frequency_K": 1270, "widest_gap_cm-1": 149, "branch_groups": [{"branches": 54, "range_cm-1": [0, 356], "kinetic_energy_percent": {"Ca": 33, "O": 32, "N": 25, "C": 10}}, {"branches": 4, "range_cm-1": [451, 458], "kinetic_energy_percent": {"O": 80, "N": 13}}, {"branches": 4, "range_cm-1": [481, 490], "kinetic_energy_percent": {"O": 84, "N": 10}}, {"branches": 4, "range_cm-1": [617, 619], "kinetic_energy_percent": {"N": 47, "O": 29, "C": 24}}, {"branches": 4, "range_cm-1": [629, 632], "kinetic_energy_percent": {"N": 46, "O": 29, "C": 23}}, {"branches": 4, "range_cm-1": [718, 729], "kinetic_energy_percent": {"O": 68, "C": 25}}, {"branches": 2, "range_cm-1": [743, 747], "kinetic_energy_percent": {"O": 43, "C": 35, "N": 22}}, {"branches": 2, "range_cm-1": [756, 759], "kinetic_energy_percent": {"O": 37, "C": 37, "N": 27}}, {"branches": 12, "range_cm-1": [791, 860], "kinetic_energy_percent": {"C": 78, "N": 15}}, {"branches": 2, "range_cm-1": [1004, 1007], "kinetic_energy_percent": {"N": 97}}, {"branches": 2, "range_cm-1": [1018, 1020], "kinetic_energy_percent": {"N": 98}}, {"branches": 8, "range_cm-1": [1151, 1161], "kinetic_energy_percent": {"N": 65, "O": 26}}, {"branches": 4, "range_cm-1": [1258, 1266], "kinetic_energy_percent": {"N": 53, "C": 47}}, {"branches": 20, "range_cm-1": [1415, 1613], "kinetic_energy_percent": {"C": 69, "N": 18, "O": 13}}], "zero_point_energy_meV_per_atom": 123.1, "vibrational_free_energy_meV_per_atom": {"50 K": 123, "100 K": 122, "200 K": 114, "298 K": 102, "600 K": 38, "1000 K": -94}, "vibrational_entropy_J_per_K_mol_atoms": {"50 K": 1.2, "100 K": 4.0, "200 K": 9.7, "298 K": 14.4, "600 K": 26.0, "1000 K": 36.8}, "isochoric_heat_capacity_J_per_K_mol_atoms": {"50 K": 2.3, "100 K": 5.9, "200 K": 10.5, "298 K": 13.6, "600 K": 19.4, "1000 K": 22.4}, "isochoric_specific_heat_at_298_K_J_per_g_K": 0.764, "mean_on_site_force_constant_N_per_m": {"Ca": 102, "C": 861, "O": 382, "N": 614}, "rms_displacement_along_one_axis_at_298_K_Å": null, "rms_displacement_along_one_axis_at_0_K_Å": null, "rms_displacement_by_axis_at_298_K_Å": null}, "ground_state": {"method": "r²SCAN", "program": "dft", "energy_above_hull_meV_per_atom": 6, "magnetic_order": "none"}, "notes_on_the_results": {"notes": ["No mode is imaginary at the wavevectors that were calculated. Between them the interpolation dips to 12i cm⁻¹ in a few modes, which is probably its own error. Calculated directly at q = (0, 1/6, 1/3), where it gave 12i, the lowest mode is 7 cm⁻¹.", "The zone's boundary is listed only where a wave doubles the cell. The softest mode there has 44% of its kinetic energy on O, 25% on Ca, 18% on N and 13% on C, and moves the atoms mostly along c. O moves furthest.", "The displacements are unsettled and may be far off, and the sums at 50 to 200 K are less sure than the rest, since they rest on the longest waves, which the interpolation makes too soft.", "The dispersion's lines are in the reciprocal axes of the conventional cell, and run from Γ up to the wave that doubles the primitive cell. A point with * is interpolated, which is least sure for the lowest branches, and can make a real mode imaginary. At ζ = 0 the longitudinal modes have their shift for that direction. Here the interpolation may well make the lowest modes too soft. Only the lowest and the highest modes are listed, and … stands for the rest."]}, "run_times": {"this_property": ["r²SCAN single point (42 atoms, 24 k-points): 37 s on 4 vCPUs (AMD EPYC).", "r²SCAN single point, 254 runs: from 10 s (42 atoms, 24 k-points) to 2.6 min (252 atoms, 6 k-points) on 16 vCPUs, summing to 3.0 h.", "r²SCAN DFPT permittivity and Born charges with their ground state (42 atoms, 3×3×3 k-mesh, further k-points of its own for the field's response): 27 s on 16 vCPUs (AMD EPYC).", "phonopy, phonon spectrum and thermal properties from given force constants (42 atoms): 9 s on 4 vCPUs (AMD EPYC).", "phonopy, phonon density of states from given force constants (42 atoms): 3 s on 4 vCPUs (AMD EPYC).", "phonopy, phonon dispersion from given force constants (42 atoms): 3 s on 4 vCPUs (AMD EPYC).", "Together these used 48 vCPU-hours."]}}